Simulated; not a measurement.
{"formula": "Al3Si2O7(OH)3", "space_group": "P-1", "property": "band gap", "method": {"name": "HSE06, without phonons or spin–orbit coupling, but for the values that name the coupling", "program": "dft"}, "notes": ["Coordinates of k are in the reciprocal axes of the conventional cell."], "values": {"band_gap_eV": 7.67, "gap_type": "indirect", "valence_top_at": "zone-boundary point k = (0.5, 0.5, 0.5)", "conduction_bottom_at": "Γ", "least_direct_gap_eV": 7.81, "least_direct_gap_at": "Γ", "band_gap_with_spin_orbit_eV": 7.67}, "structure": {"cell": {"a": 6.096, "b": 7.276, "c": 7.722, "alpha": 64.41, "beta": 88.66, "gamma": 87.02}, "sites": [["Al", "2i", 0.1472, 0.1512, 0.3963], ["Al", "2i", 0.2849, 0.2526, 0.0082], ["Al", "2i", 0.3519, 0.3489, 0.6059], ["H", "2i", 0.1108, 0.5017, 0.1292], ["H", "2i", 0.1979, 0.7668, 0.0127], ["H", "2i", 0.3804, 0.996, 0.8688], ["Si", "2i", 0.1413, 0.7781, 0.2944], ["Si", "2i", 0.3655, 0.7258, 0.7102], ["O", "2i", 0.0697, 0.756, 0.0983], ["O", "2i", 0.0716, 0.282, 0.5636], ["O", "2i", 0.1387, 0.3609, 0.153], ["O", "2i", 0.1587, 0.888, 0.6035], ["O", "2i", 0.2115, 0.011, 0.232], ["O", "2i", 0.2968, 0.4902, 0.772], ["O", "2i", 0.3418, 0.6105, 0.3976], ["O", "2i", 0.3601, 0.1381, 0.8473], ["O", "2i", 0.4265, 0.2174, 0.4404], ["O", "2i", 0.4336, 0.7526, 0.8999]], "relaxed_in": "r²SCAN", "starting_structure": "a measured one from the Crystallography Open Database"}, "ground_state": {"method": "r²SCAN", "program": "dft", "energy_above_hull_meV_per_atom": 11, "band_gap_eV": 6.53, "magnetic_order": "none"}, "notes_on_the_results": {"notes": ["Spin–orbit coupling doesn't change the gap in r²SCAN on this structure, and so is taken not to change HSE06's.", "The remaining notes are on the crystal's structure and ground state.", "The crystal's relaxation began in space group P1 with 36 atoms in the primitive cell, and ended within 0.03 Å of the higher symmetry of space group P-1."], "on_the_method": {"known_error": "In our tests on 19 crystals other than halides to which it gave over 6 eV, HSE06 missed the measured gap, mostly an edge of absorption, by 0.65 eV on average, and was usually too narrow."}}, "run_times": {"this_property": ["HSE06 single point with band energies (36 atoms, 3×3×3 k-mesh, bands at 7 k-points): 43 s on 16 vCPUs (AMD EPYC).", "r²SCAN+SOC single point with band energies (36 atoms, 36 k-points, with a search for the band edges over many further k-points): 39 s on 16 vCPUs (AMD EPYC).", "Together these used 22 vCPU-minutes.", "Of these, the runs added for a study of the band edges with spin–orbit coupling (methods run: r²SCAN+SOC) used 10 vCPU-minutes.", "A calculation may also rest on runs that weren't added for it."]}}